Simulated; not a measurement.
{"formula": "CsErZnSe3", "space_group": "Cmcm", "property": "the f ion's valence, multiplet and levels, and the gap that they leave", "method": {"name": "the Hubbard-I limit, starting from the crystal as relaxed in r²SCAN+rVV10", "program": "Elk 10.2.4; Quantum ESPRESSO 7.5 for the free ion's tabulated level and orbital", "run_in": "PBEsol", "as_run": ["Hubbard-I limit, from all-electron PBEsol without spin in Elk, with Er's 4f electrons held in its core. The model omits their mixing with the bands, and their crystal field. The count is changed on every Er at once, so a dilute one's levels may differ."], "by_quantity": ["effective moment of the f ion: the free ion's multiplets, at 300 K", "position of the lowest empty 4f level, valence of the f ion: Hubbard-I limit"], "in_general": "All-electron PBEsol holds the f electrons in the core. Half an electron more or fewer gives the energy to gain or lose one. The free ion's multiplets are added, scaled to the lanthanides' measured spectra and ionisation energies (NIST). Mixing, crystal field and relaxation are left out. The loss energy is within 0.4 eV of EuO's and Ce₂O₃'s measured gaps, the gain energy 1 eV under Eu₂O₃'s (arXiv:1203.6771, cond-mat/0503667). Elk gives the crystal's levels, Quantum ESPRESSO the free ion's level and orbital, and TRIQS its multiplets. Our own scripts integrate the orbital's repulsion, add these up and choose the valence.", "caveats": ["PBEsol puts the filled bands too high.", "The f level, and any gap that it sets, moves by about 0.3 eV with the size of the sphere in which the f electrons are held.", "Our PAW files hold the 4f electrons of Er in the core, as those of a trivalent ion, so its 4f moments and levels are left out unless a method treats that shell by name."]}, "notes": ["Hubbard-I limit, from all-electron PBEsol without spin in Elk, with Er's 4f electrons held in its core. The model omits their mixing with the bands, and their crystal field. The count is changed on every Er at once, so a dilute one's levels may differ."], "values": {"f_ion's_valence_in_the_Hubbard-I_limit": 3, "energy_to_lift_an_f_electron_into_the_empty_bands_in_the_Hubbard-I_limit_in_eV": 6.4, "energy_to_bring_an_electron_from_the_filled_bands_into_the_f_shell_in_the_Hubbard-I_limit_in_eV": 3.7, "gap_in_the_Hubbard-I_limit_where_it_is_zero_or_a_4f_level_sets_it_in_eV": null, "PBEsol_gap_of_the_bands_other_than_f_at_the_valence_in_the_Hubbard-I_limit_in_eV": 2.0, "free_f_ion's_effective_moment_at_300_K_in_μB": 9.6}, "structure": {"cell": {"a": 4.092, "b": 15.799, "c": 10.8}, "sites": [["Cs", "4c", 0, 0.2587, 0.25], ["Er", "4a", 0, 0, 0], ["Zn", "4c", 0, 0.5407, 0.25], ["Se", "4c", 0, 0.946, 0.25], ["Se", "8f", 0, 0.3817, 0.5564]], "relaxed_in": "r²SCAN+rVV10", "starting_structure": "a measured one from the Crystallography Open Database"}, "notes_on_the_results": {"notes": ["Er is trivalent here, with eleven 4f electrons. For each Er, it would cost 6.4 eV to lift one into the empty bands and 3.7 eV to bring one in from the filled bands.", "With trivalent Er, the other bands have a gap of 2.0 eV, which PBEsol usually makes 1 to 2 eV too small. PBEsol puts the filled bands too high. With Eu³⁺ filling the cells of 15 hosts, the cost of gaining an electron came out 0.2 to 2 eV under the peak of its charge-transfer absorption in them (Dorenbos, J. Mater. Chem. C 11, 8129, 2023), and least so beside Ti, V or S. The 4f levels lie outside that gap, though they may lie just inside the true one.", "Before rounding, the two costs add up to 10.1 eV. Of that, 2.0 eV is the bands' gap, and +0.3 eV comes from Hund's rules and spin–orbit coupling. The other 7.8 eV is mostly the screened repulsion U between evenly spread 4f electrons, and partly the Fermi level's shift as the other bands fill or empty.", "The free ion's ground multiplet is ⁴I15/2, with g = 1.20 and a saturated moment of 9.0 μB, and the next lies 808 meV higher. Its effective moment at 300 K is 9.6 μB.", "Leaving the ion in an excited multiplet gives further strong peaks, which cost up to 4.4 eV more in photoemission."]}, "run_times": {"this_calculation": ["Elk, PBEsol all-electron ground state with f electrons in the core, 3 runs (12 atoms): 4.3 to 21 min each on 16 vCPUs (Intel Xeon), summing to 30 min."]}}